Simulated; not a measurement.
{"formula": "Ba2Cd(HPO4)2(H2PO4)2", "space_group": "P2_1/c", "property": "orbital make-up of the electronic states", "method": {"name": "r²SCAN, with Löwdin's projections of the states", "program": "our DFT code", "known_error": "In our tests on 61 crystals, our DFT code and VASP agreed within 0.05 eV on a centre and 1 point on a share nine times in ten, but another choice of orbitals often changes a share by 10 to 60% of itself, and typically moves a centre by 0.1 eV, or by 0.3 for an early metal's d and 0.7 for a metal's p."}, "notes": ["Our DFT code projects the states on free atoms' orbitals, made orthogonal by Löwdin's method, and our own script averages over energy, so counts and shares are approximate.", "A shell's centre is the mean energy of the middle 80% of its filled states, over all its element's atoms, and its marks are the means around their 10% and 90% points. Its count includes its share of the bonds, so a formally empty shell has one too.", "What a shell has below the lowest energy that is counted, as in the 2s bands of N, O and F, is left out, so its count can be short.", "In our tests against measurement (in arXiv:1505.05245 and arXiv:2007.11150), r²SCAN put the d states of Zn and Cd 1.6 to 3.2 eV too high.", "Energies are from the valence-band top, and states are counted down to −12 eV, or −17 for Ba 5p and Cd 4d. A shell may have gaps between its marks, so its centre is a mean and needn't be a level. Weight in a distant band can pull a mark far out, and the centre too.", "The shares of the highest filled and the lowest empty state are means over any states that are degenerate with them. Those within 0.3 eV can differ, since a flatter band nearby can outweigh that state.", "The empty d shell of Ba is projected on for the shares, and not for the counts.", "The d shell of Ba is wide enough to take in part of the neighbours' states, so its weight in the filled states can be too high.", "These states are calculated without spin–orbit coupling, which would split Ba 5p.", "The remaining notes are on the crystal's structure and ground state.", "The gap in r²SCAN is typically 20 to 30% too narrow, by our tests."], "caution": "Some of these results are doubtful; see the notes after them.", "structure": {"cell": {"a": 5.448, "b": 10.17, "c": 12.327, "beta": 100.22}, "sites": [["Ba", "4e", 0.1375, 0.154, 0.3227], ["Cd", "2a", 0, 0, 0], ["H", "4e", 0.2965, 0.5355, 0.066], ["H", "4e", 0.3807, 0.6748, 0.7563], ["H", "4e", 0.4321, 0.1814, 0.0608], ["P", "4e", 0.2372, 0.6971, 0.9472], ["P", "4e", 0.4148, 0.0093, 0.8013], ["O", "4e", 0.0737, 0.7247, 0.5106], ["O", "4e", 0.1614, 0.6967, 0.8233], ["O", "4e", 0.1758, 0.011, 0.8483], ["O", "4e", 0.2405, 0.5482, 0.9835], ["O", "4e", 0.3617, 0.0563, 0.1245], ["O", "4e", 0.3764, 0.5583, 0.1887], ["O", "4e", 0.4784, 0.1596, 0.785], ["O", "4e", 0.4798, 0.239, 0.5196]], "relaxed_in": "r²SCAN", "starting_structure": "a measured one from the Crystallography Open Database"}, "values": {"filled_shells": {"Ba 5p": {"electrons_per_atom": 6.0, "centre_eV": -10.15, "lower_mark_eV": -10.3, "upper_mark_eV": -8.9}, "Cd 4d": {"electrons_per_atom": 10.0, "centre_eV": -5.58, "lower_mark_eV": -6.6, "upper_mark_eV": -3.4}, "H 1s": {"electrons_per_atom": 0.4, "centre_eV": -7.67, "lower_mark_eV": -9.2, "upper_mark_eV": -4.0}, "P 3p": {"electrons_per_atom": 1.1, "centre_eV": -5.03, "lower_mark_eV": -8.0, "upper_mark_eV": -2.4}, "O 2p": {"electrons_per_atom": 5.1, "centre_eV": -2.79, "lower_mark_eV": -7.1, "upper_mark_eV": -0.5}}, "shares_within_0.3_eV_of_the_valence_band_top_percent": {"O 2p": 95, "Cd 4d": 2, "Ba 5d": 1, "the rest": 1}, "shares_within_0.3_eV_of_the_conduction_band_bottom_percent": {"O 2p": 7, "H 1s": 4, "Ba 5d": 2, "P 3p": 1, "the rest": 86}, "shares_of_the_highest_filled_state_percent": {"O 2p": 95, "Cd 4d": 3, "Ba 5d": 1, "the rest": 1}, "shares_of_the_lowest_empty_state_percent": {"O 2p": 5, "H 1s": 4, "Ba 5d": 1, "P 3p": 1, "the rest": 89}}, "ground_state": {"method": "r²SCAN", "program": "our DFT code", "energy_above_hull_meV_per_atom": 0, "magnetic_order": "none"}, "notes_on_the_results": {"notes": ["The highest energy at which Ba 5p holds most of the states is −10.02 eV, and the next band begins 0.65 eV above that.", "The rest of the states lies in shells that aren't named, such as most elements' outer s, or in no orbital, as between the atoms. At the conduction-band bottom it is so large that the named shells are a poor description. Most metals' empty p shells aren't projected on, so their neighbours' counts and shares take in part of that weight."]}, "run_times": {"this_property": ["Our DFT code, r²SCAN single point with density of states, 2 runs (58 atoms, 45 k-points, 330-point k-mesh for the density of states): 2.5 to 2.9 min each on 16 vCPUs (AMD EPYC).", "Of these, the runs added for the analysis of the shells (methods run: r²SCAN) used 47 vCPU-minutes.", "Of these, the runs added for the analysis of the band edges (methods run: r²SCAN) used 40 vCPU-minutes.", "A calculation may also rest on runs that weren't added for it."]}}